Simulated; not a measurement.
{"material": "GaN with Mg on 8.33% of the cation sites and Si on 8.33% of the cation sites, as a (0001) film at 0% biaxial strain", "series": ["GaN with 4 Mg on cation sites and 4 X on cation sites, in a cell of 48 formula units, as a film at 0% strain: the element X changes", "GaN with 4 X on cation sites and 4 Si on cation sites, in a cell of 48 formula units, as a film at 0% strain: the element X changes", "GaN with n Mg on cation sites and n Si on cation sites, in a cell of 48 formula units, as a film at 0% strain: the number n changes", "GaN with 4 Mg on cation sites and 4 Si on cation sites, in a cell of 48 formula units, as a film: the strain changes"], "method": "Plane-wave PAW DFT in our DFT code, with static nuclei, in a neutral periodic cell of 48 formula units, Ga40Mg4Si4N48. Structures were searched with the learned potential PET-MAD, which also proposed the steps, and relaxed on r²SCAN+rVV10's forces at the k-point (¼, ¼, ¼). Values in r²SCAN, PBEsol and LDA are each relaxed again in that functional, on its own lattice, and HSE06's are single points on the r²SCAN+rVV10 structures. Energies, gaps and charges are taken on four k-points that include Γ, after a search for lower electronic states, which also tries spin in the main method, and in the others if the gap is narrow. A gap is between the last filled and the first empty level there, a defect's included. The smooth cutoff is centred at 570 eV, or 510 eV in HSE06. The film is a bulk cell with no surfaces, whose plane is held at this strain from the same composition's stress-free wurtzite phase (positive is tensile). Its height is free. The cations are in one fixed quasi-random arrangement. Coordinations are Hoppe's effective ones, with their weighted bond lengths. The layered structure is the wurtzite's own cell, relaxed with each column's mean buckling held at zero, so it needn't be a minimum. Two cells' levels are lined up by the mean electrostatic potential at their N atoms. There is no vibrational, surface or interface energy.", "known_errors": ["The checks against measurements give mean differences, for r²SCAN+rVV10 unless another method is named. Our marks were set beforehand. A value's is in brackets, and changes between compositions or stresses have to be within 50% of their size, with 80% going the right way.", "The lattice constant a, against AlScN and GaScN films: 0.8% off on 13 values (mark 1%); the changes are 31% off; 9 of 9 go the right way. This met our marks.", "The ratio c/a, against AlScN, AlBN, GaScN and ZnMgO films: 0.9% off on 20 values (mark 1.5%); the changes are 33% off; 12 of 12 go the right way. This met our marks.", "The HSE06 gap, against AlScN, AlBN, AlYN and ZnMgO films: 12% off on 13 values (mark 10%); the changes are 39% off; 7 of 8 go the right way. This missed our marks.", "The dopant's share past which rock salt is lower than wurtzite, against where it first appears in films: 33% off on 4 values (mark 25%). This missed our marks. It's 49% against 35 to 40% in AlScN, 37% against 58% in ZnMgO, and 19% against 30% in AlCrN.", "Other dopants weren't checked, nor the effects of vacancies or strain.", "VASP's r²SCAN+rVV10 differs by 1% on 7 energies (of 339 meV per formula unit on average).", "In undoped crystals, on 33 energies (of 350 meV per formula unit on average), the differences from the RPA are 3% for r²SCAN+rVV10, 5% for r²SCAN, 9% for PBEsol, 6% for LDA and 4% for HSE06.", "A doped cell's stress-free phases are searched twice, the second time harder. So a lower form may remain.", "Another quasi-random arrangement of the dopants changed 36 energies between phases by 5% on average, and 27 meV per formula unit at most."], "energy_over_the_wurtzite_phase_meV_per_formula_unit": {"layered hexagonal (held flat)": {"r²SCAN+rVV10": 543.6, "r²SCAN": 538.5, "PBEsol": 515.6, "LDA": 537.7, "HSE06": 547.2, "methods_agree_on_the_sign": "yes"}}, "lowest_of_these": {"r²SCAN+rVV10": "wurtzite", "r²SCAN": "wurtzite", "PBEsol": "wurtzite", "LDA": "wurtzite", "HSE06": "wurtzite"}, "changes": {"from": "GaN with Mg on 8.33% of the cation sites and Si on 8.33% of the cation sites, stress-free", "the layered hexagonal (held flat) phase's energy over the wurtzite phase's, in meV per formula unit": {"r²SCAN+rVV10": 103.0, "r²SCAN": 90.3, "PBEsol": 101.3, "LDA": 109.6, "HSE06": 103.7, "methods_agree_on_the_sign": "yes"}, "the wurtzite phase's gap, in eV": {"r²SCAN+rVV10": 0.0, "r²SCAN": 0.0, "PBEsol": 0.0, "LDA": 0.0, "HSE06": 0.0, "methods_agree_on_the_sign": "too close to tell"}, "the wurtzite phase's last filled and first empty levels, in eV": {"HSE06": [0.0, 0.0]}}, "phases": {"wurtzite": {"search": "PET-MAD relaxed 17 starts, of which 17 kept this phase, and r²SCAN+rVV10 refined 1.", "r²SCAN+rVV10": {"a_A": 3.17, "c_A": 5.159, "c_over_a": 1.628, "mean_u": 0.3772, "least_and_most_buckling_of_a_column_A": [0.56, 0.73], "volume_per_cation_site_A3": 22.44, "by_element": {"Ga": {"coordination": 3.9, "bond_A": 1.94, "bader_charge_e": 1.67}, "Mg": {"coordination": 4.0, "bond_A": 2.028, "bader_charge_e": 1.7}, "Si": {"coordination": 3.9, "bond_A": 1.784, "bader_charge_e": 3.13}, "N": {"coordination": 3.8, "bond_A": 1.924, "bader_charge_e": -1.79}}, "mean_stress_in_the_plane_GPa": 0.0}, "r²SCAN": {"a_A": 3.176, "c_A": 5.169}, "PBEsol": {"a_A": 3.176, "c_A": 5.172}, "LDA": {"a_A": 3.146, "c_A": 5.127}, "gap_eV": {"r²SCAN+rVV10": 2.25, "r²SCAN": 2.25, "PBEsol": 1.76, "LDA": 1.99, "HSE06": 3.15}}, "layered hexagonal (held flat)": {"r²SCAN+rVV10": {"a_A": 3.17, "c_A": 4.961, "c_over_a": 1.565, "mean_u": 0.5, "least_and_most_buckling_of_a_column_A": [0.0, 0.0], "volume_per_cation_site_A3": 21.58, "by_element": {"Ga": {"coordination": 3.2, "bond_A": 1.854, "bader_charge_e": 1.7}, "Mg": {"coordination": 3.5, "bond_A": 1.954, "bader_charge_e": 1.7}, "Si": {"coordination": 3.4, "bond_A": 1.732, "bader_charge_e": 3.14}, "N": {"coordination": 3.2, "bond_A": 1.845, "bader_charge_e": -1.82}}, "mean_stress_in_the_plane_GPa": -19.3}, "r²SCAN": {"a_A": 3.176, "c_A": 5.017}, "PBEsol": {"a_A": 3.176, "c_A": 4.966}, "LDA": {"a_A": 3.146, "c_A": 4.909}, "gap_eV": {"r²SCAN+rVV10": 2.24, "r²SCAN": 2.2, "PBEsol": 1.73, "LDA": 1.99, "HSE06": 3.08}, "last_filled_and_first_empty_levels'_shifts_from_the_wurtzite_phase_eV": {"HSE06": [0.26, 0.19]}}}, "r²SCAN+rVV10_structure_of_the_wurtzite_phase": {"cell_A": [[9.509, 0.0, 0.0], [0.0, 10.98, 0.0], [0.0, 0.0, 10.319]], "fractional_positions": {"Ga": "0.9987 0.9986 0.9991; 0.1678 0.2495 0.9974; 0.0004 0.1680 0.2502; 0.1656 0.4154 0.2516; 0.0022 0.9993 0.5016; 0.1700 0.2493 0.5021; 0.9991 0.1676 0.7505; 0.1694 0.4175 0.7445; 0.0004 0.4987 0.9973; 0.1710 0.7490 0.9989; 0.9984 0.6643 0.2522; 0.1681 0.9166 0.2525; 0.0009 0.5011 0.5016; 0.1623 0.7512 0.5023; 0.0007 0.6679 0.7506; 0.1667 0.9166 0.7515; 0.3351 0.9979 0.9976; 0.5011 0.2526 0.9982; 0.3338 0.1667 0.2506; 0.4981 0.4176 0.2518; 0.4958 0.2491 0.5040; 0.3353 0.1633 0.7506; 0.3335 0.5021 0.9993; 0.4979 0.7469 0.9962; 0.5033 0.9192 0.2527; 0.5035 0.7506 0.4989; 0.4989 0.9146 0.7512; 0.8314 0.2527 0.9980; 0.6642 0.1681 0.2519; 0.6645 0.9996 0.5029; 0.8330 0.2481 0.4999; 0.6651 0.1681 0.7507; 0.8324 0.4179 0.7481; 0.6667 0.5003 0.9966; 0.8321 0.7506 0.9979; 0.8294 0.9194 0.2538; 0.6661 0.5011 0.4993; 0.8344 0.7521 0.5011; 0.6676 0.6671 0.7472; 0.8347 0.9168 0.7512", "Mg": "0.3333 0.9996 0.5013; 0.4982 0.4183 0.7465; 0.3335 0.6667 0.7452; 0.6669 0.0009 0.9965", "Si": "0.3351 0.6607 0.2530; 0.3310 0.4988 0.4985; 0.8345 0.4181 0.2519; 0.6682 0.6635 0.2533", "N": "0.9985 0.9990 0.1892; 0.1664 0.2522 0.1871; 0.0011 0.1690 0.4375; 0.1764 0.4240 0.4395; 0.0000 0.0025 0.6893; 0.1664 0.2496 0.6896; 0.9985 0.1679 0.9409; 0.1680 0.4175 0.9372; 0.9875 0.4932 0.1937; 0.1819 0.7389 0.1965; 0.9978 0.6646 0.4372; 0.1602 0.9113 0.4352; 0.9999 0.4997 0.6877; 0.1590 0.7533 0.6860; 0.0011 0.6654 0.9442; 0.1655 0.9153 0.9431; 0.3348 0.9977 0.1885; 0.5000 0.2545 0.1895; 0.3325 0.1741 0.4344; 0.4875 0.4258 0.4408; 0.3324 0.9979 0.6972; 0.4991 0.2442 0.6872; 0.3341 0.1669 0.9411; 0.4991 0.4206 0.9482; 0.3311 0.5103 0.1946; 0.5016 0.7284 0.2006; 0.3332 0.6524 0.4275; 0.5059 0.9109 0.4355; 0.3256 0.4985 0.6627; 0.5084 0.7510 0.6814; 0.3329 0.6646 0.9431; 0.4948 0.9094 0.9399; 0.6675 0.0026 0.1938; 0.8313 0.2673 0.1934; 0.6651 0.1696 0.4393; 0.8339 0.4168 0.4234; 0.6680 0.0003 0.6911; 0.8340 0.2522 0.6863; 0.6673 0.1759 0.9374; 0.8339 0.4195 0.9379; 0.6809 0.5059 0.2004; 0.8181 0.7428 0.1940; 0.6695 0.6647 0.4230; 0.8335 0.9176 0.4409; 0.6748 0.5039 0.6814; 0.8344 0.7498 0.6875; 0.6670 0.6656 0.9389; 0.8405 0.9117 0.9372"}}, "run_times": ["one phase's search with PET-MAD, and its r²SCAN+rVV10 relaxations in our DFT code, 2 runs (96 atoms): 76 to 156 s each on 8 vCPUs (AMD EPYC).", "one phase's r²SCAN+rVV10 relaxations in our DFT code as a clamped film, with starts and steps from PET-MAD (96 atoms): 123 s on 8 vCPUs (AMD EPYC).", "one route's r²SCAN+rVV10 relaxations and elastic bands in our DFT code, with starts and steps from PET-MAD (96 atoms): 711 s on 8 vCPUs (AMD EPYC 9755).", "r²SCAN+rVV10 single points in our DFT code, with a search for lower electronic states and Bader charges (96 atoms): 550 s on 8 vCPUs (AMD EPYC 9755).", "the phases, bands and saddle relaxed again in r²SCAN, in our DFT code, with steps from PET-MAD (96 atoms): 873 s on 8 vCPUs (AMD EPYC 9755).", "r²SCAN single points in our DFT code, with a search for lower electronic states (96 atoms): 147 s on 8 vCPUs (AMD EPYC 9755).", "the phases, bands and saddle relaxed again in PBEsol, in our DFT code, with steps from PET-MAD (96 atoms): 456 s on 8 vCPUs (AMD EPYC 9755).", "PBEsol single points in our DFT code, with a search for lower electronic states (96 atoms): 72 s on 8 vCPUs (AMD EPYC 9755).", "the phases, bands and saddle relaxed again in LDA, in our DFT code, with steps from PET-MAD (96 atoms): 615 s on 8 vCPUs (AMD EPYC 9755).", "LDA single points in our DFT code, with a search for lower electronic states (96 atoms): 60 s on 8 vCPUs (AMD EPYC 9755).", "HSE06 single points in our DFT code, with a search for lower electronic states (96 atoms): 30 s on one H100."]}